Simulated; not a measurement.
{"formula": "Ag5PS4Br2", "space_group": "Amm2", "property": "spin–orbit splittings at the band edges", "method": {"name": "r²SCAN with spin–orbit coupling", "program": "dft", "known_error": "In our tests on 11 semiconductors with no atom heavier than tellurium, r²SCAN's split-off energies were typically 5% under the measured ones (in Carrier and Wei, arXiv:cond-mat/0403409), while its gaps are usually too narrow, and its spin splittings have had only one test against measurement (Sakano et al., arXiv:1205.3005)."}, "notes": ["The bands, and so the gap, were made self-consistent with spin–orbit coupling, with no atom moved.", "Coordinates of k are in the reciprocal axes of the conventional cell.", "The remaining notes are on the crystal's structure and ground state.", "r²SCAN puts Cu's and Ag's filled d levels too high, so such a compound's gap is typically 0.6 to 1.1 eV too narrow, and can close."], "structure": {"cell": {"a": 7.507, "b": 11.288, "c": 6.387}, "sites": [["Ag", "2a", 0, 0, 0], ["Ag", "8f", 0.2892, 0.1922, 0.4365], ["P", "2b", 0.5, 0, 0.0388], ["S", "4c", 0.2761, 0, 0.2288], ["S", "4e", 0.5, 0.1447, 0.8403], ["Br", "4d", 0, 0.1693, 0.6883]], "relaxed_in": "r²SCAN", "starting_structure": "a calculated one, made by putting other elements into a structure from the Materials Project or the Crystallography Open Database and relaxing it with the learned potential PET-OMat"}, "values": {"r²SCAN_gap_without_the_coupling_eV": 1.74, "r²SCAN_gap_with_the_coupling_eV": 1.73, "valence_top_at": "near k = (0.04, 1, 0.15)", "conduction_bottom_at": "Γ", "valence_spin_splitting_meV": 7, "conduction_spin_splitting_meV": 0, "conduction_spin_splitting_coefficient_α_eV_Å": 0.05}, "ground_state": {"method": "r²SCAN", "program": "dft", "energy_above_hull_meV_per_atom": 0, "magnetic_order": "none"}, "notes_on_the_results": {"notes": ["Without the coupling, neither edge is a threefold level that lies clear of the other bands, so no split-off energy is given.", "Spins at the valence edge: the band's two branches lie 6.8 meV apart. The edge lies 0.154 Å⁻¹ from the zone-boundary point k = (0, 1, 0), where time reversal makes them meet, and 13 meV higher than the band there. That is more than the splitting, so the edge has been moved by something else, and no linear coefficient describes it. Close to that point the band's branches part by 2αk, with α of 0.13 eV Å along [0 1 0], 0.11 along [1 0 0], and next to nothing at right angles to both, which doesn't count as the edge's.", "Spins at the conduction edge: the band's two branches lie within 1 meV of each other. Near Γ they part by 2αk, with a linear coefficient α of 0.05 eV Å along [0 1 0] and next to nothing across it. The spins keep mostly to one axis, along [1 0 0]. Their component along it makes up 100% of their squared length, with each direction of k weighted by its splitting squared. Rashba's pattern makes up 43% of the spins' squared length, with the same weights."]}, "run_times": {"this_property": ["r²SCAN+SOC single point with band energies (12 atoms, 36 k-points, with a search for the band edges over many further k-points): 47 s on 16 vCPUs (Intel Xeon)."]}}